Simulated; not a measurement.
{"formula": "CrTa2O6", "space_group": "P2_1/c", "property": "orbital make-up of the electronic states", "method": {"name": "r²SCAN+U (U = 1 eV on Cr), with Löwdin's projections of the states", "program": "our DFT code", "known_error": "In our tests on eleven compounds of Cr to Ni, VASP's U, which acts on other orbitals than our DFT code's, gave the d states 1 to 9 points more of the valence edge, in one made the lowest empty state another band's, and moved the d states' centre up by up to 0.4 eV and the anion's p down by up to 0.6 in the five where those were compared, while another choice of orbitals often changes a share by 10 to 60% of itself."}, "notes": ["Our DFT code projects the states on free atoms' orbitals, made orthogonal by Löwdin's method, and our own script averages over energy, so counts and shares are approximate.", "A shell's centre is the mean energy of the middle 80% of its filled states, over all its element's atoms, and its marks are the means around their 10% and 90% points. Its count includes its share of the bonds, so a formally empty shell has one too.", "What a shell has below the lowest energy that is counted, as in the 2s bands of N, O and F, is left out, so its count can be short.", "Energies are from the valence-band top, and states are counted down to −12 eV. A shell may have gaps between its marks, so its centre is a mean and needn't be a level. Weight in a distant band can pull a mark far out, and the centre too.", "The U lowers the filled states of the shell that it acts on and raises the empty ones, so these figures depend on its size.", "The shares of the highest filled and the lowest empty state are means over any states that are degenerate with them. Those within 0.3 eV can differ, since a flatter band nearby can outweigh that state.", "The rest of the states lies in shells that aren't named, such as most elements' outer s, or in no orbital, as between the atoms. Most metals' empty p shells aren't projected on, so their neighbours' counts and shares take in part of that weight.", "These states are calculated without spin–orbit coupling, which would split Ta 5d.", "The remaining notes are on the crystal's structure and ground state.", "In our tests on oxides, the gap in r²SCAN with a U missed measured ones by 0.5 eV on average, and was about as often too wide as too narrow.", "r²SCAN+U can choose the wrong magnetic order, or give one to a crystal that really has none."], "caution": "The crystal's structure or ground state is in some doubt; see the notes after the results.", "structure": {"cell": {"a": 4.748, "b": 4.756, "c": 10.319, "beta": 116.14}, "sites": [["Cr", "2a", 0, 0, 0], ["Ta", "4e", 0.3322, 0.0163, 0.3326], ["O", "4e", 0.0266, 0.1867, 0.8264], ["O", "4e", 0.3103, 0.6893, 0.9989], ["O", "4e", 0.3913, 0.226, 0.1839]], "relaxed_in": "r²SCAN+U (U = 1 eV on Cr)", "starting_structure": "a calculated one from the Materials Project"}, "values": {"filled_shells": {"Cr 3d": {"electrons_per_atom": 4.3, "centre_eV": -2.65, "lower_mark_eV": -6.6, "upper_mark_eV": -0.5}, "Ta 5d": {"electrons_per_atom": 2.3, "centre_eV": -7.06, "lower_mark_eV": -8.5, "upper_mark_eV": -4.1}, "O 2p": {"electrons_per_atom": 4.9, "centre_eV": -5.82, "lower_mark_eV": -8.1, "upper_mark_eV": -4.0}}, "shares_within_0.3_eV_of_the_valence_band_top_percent": {"Cr 3d": 64, "Ta 5d": 15, "O 2p": 15, "the rest": 6}, "shares_within_0.3_eV_of_the_conduction_band_bottom_percent": {"Ta 5d": 70, "Cr 3d": 18, "O 2p": 9, "the rest": 3}, "shares_of_the_highest_filled_state_percent": {"Cr 3d": 70, "O 2p": 18, "Ta 5d": 4, "the rest": 8}, "shares_of_the_lowest_empty_state_percent": {"Ta 5d": 80, "Cr 3d": 11, "O 2p": 6, "the rest": 2}}, "ground_state": {"method": "r²SCAN+U", "program": "our DFT code", "energy_above_hull_meV_per_atom": 22, "magnetic_order": "antiferromagnetic"}, "notes_on_the_results": {"notes": ["The remaining notes are on the crystal's structure and ground state.", "The lowest calculated mixture of competing phases rests on the fitted energy of Cr, with which that metal's compounds are usually off by 0.1 eV for each of its atoms, and seldom by over 0.3. Alloys and other metal-rich compounds of Cr are left out in r²SCAN+U, and one of them might lower the mixture.", "The electrons with a U may settle in several states, and this is the lowest that a search found in this cell."]}, "run_times": {"this_property": ["Our DFT code, r²SCAN+U single point with density of states (18 atoms, 144 k-points, 864-point k-mesh for the density of states, spin-polarised): 1.8 min on 16 vCPUs (AMD EPYC)."]}}